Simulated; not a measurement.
{"formula": "Sr2YSbO6", "space_group": "Fm-3m", "property": "band gap under pressure", "method": {"name": "r²SCAN, from cells of slightly less and more volume with the shape and atoms relaxed, at 0 K", "program": "dft", "known_error": "In our tests of r²SCAN on nine mostly stiff crystals without moments, the gap's dE/d ln V was on average 1.0 eV from the measured one and its dE/dP 7 meV per GPa, though a soft crystal's error per GPa can be many times that."}, "notes": ["The slopes leave out spin–orbit coupling, which can change them.", "The remaining notes are on the crystal's structure and ground state.", "A real form can lie above another if it is made at high pressure or temperature. DFT can also misrank two forms, as r²SCAN puts rutile above anatase, and hcp Co above bcc.", "The gap in r²SCAN is typically 20 to 30% too narrow, by our tests."], "caution": "The crystal's structure or ground state is in some doubt; see the notes after the results.", "structure": {"cell": {"a": 8.308}, "sites": [["Sr", "8c", 0.25, 0.25, 0.25], ["Y", "4a", 0, 0, 0], ["Sb", "4b", 0.5, 0.5, 0.5], ["O", "24e", 0.2632, 0, 0]], "relaxed_in": "r²SCAN", "starting_structure": "a calculated one from the Materials Project"}, "values": {"gap_slope_with_pressure_meV_per_GPa": 66.8, "gap_slope_with_log_volume_eV": -9.88, "least_direct_gap_slope_with_log_volume_eV": -9.88, "hydrostatic_bulk_modulus_GPa": 148}, "ground_state": {"method": "r²SCAN", "program": "dft", "energy_above_hull_meV_per_atom": 48, "band_gap_eV": 4.61, "band_gap_with_spin_orbit_eV": 4.61, "magnetic_order": "none"}, "notes_on_the_results": {"notes": ["With 2% less and more volume (steps of 0.02 in ln V), and the shape and atoms relaxed, the pressure changes by +3.09 and −2.82 GPa, which is a bulk modulus of 148 GPa.", "The r²SCAN gap changes by +199 meV when squeezed and by −196 meV when stretched, so dE/d ln V is −9.88 eV and dE/dP is 66.8 meV per GPa.", "The gap stays direct, so the least direct gap has nearly the same slope.", "The remaining notes are on the crystal's structure and ground state.", "The crystal lies 48 meV per atom above another structure of this formula, one from the Materials Project in space group P2_1/c."]}, "run_times": {"this_property": ["r²SCAN relaxation in a fixed cell, 3 runs (10 atoms, 7×7×7 k-mesh): from 10 s (1 step) to 16 s (3 steps) on 4 vCPUs (AMD EPYC), summing to 41 s.", "r²SCAN single point with band energies, 3 runs (10 atoms, 4×4×4 k-mesh, bands at 22 k-points): 9 s each on 4 vCPUs (AMD EPYC), summing to 27 s.", "Together these used 4.5 vCPU-minutes."]}}